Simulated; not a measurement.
{"formula": "Na2LiCuO2", "space_group": "P4_2/mnm", "property": "effective masses", "method": {"name": "r²SCAN without spin–orbit coupling or phonons, as the bare bands' conductivity masses, averaged over each edge's carriers at 300 K", "program": "The DFT code and BoltzTraP2 26.3.1", "known_error": "We have no test on bands as narrow as its holes', whose masses depend strongly on the functional, and whose real carriers often hop as small polarons, while in our tests the electrons' masses of 12 semiconductors were 8% off HSE06's."}, "notes": ["A carrier's mass is the harmonic mean over directions.", "The distance to the next band is the least at one k-point, among the states within 0.1 eV of the edge.", "Coordinates of k are in the reciprocal axes of the conventional cell.", "The remaining notes are on the crystal's structure and ground state.", "r²SCAN binds monovalent Cu in oxides too weakly against divalent Cu and the metal, by about 0.1 eV for each Cu atom in our test against measurement. So it makes Cu₂O unstable against CuO and Cu, though the real one is stable.", "r²SCAN puts Cu's and Ag's filled d levels too high, so such a compound's gap is typically 0.8 to 1.5 eV too narrow, and can close."], "caution": "Some of these results are doubtful; see the notes after them.", "structure": {"cell": {"a": 5.071, "c": 6.311}, "sites": [["Na", "4d", 0, 0.5, 0.25], ["Li", "2a", 0, 0, 0], ["Cu", "2b", 0, 0, 0.5], ["O", "4f", 0.2499, 0.2499, 0]], "relaxed_in": "r²SCAN", "starting_structure": "a calculated one, made by putting other elements into a structure from the Materials Project or the Crystallography Open Database and relaxing it with the learned potential PET-OMat"}, "values": {"electron_mass_mₑ": 1.9, "electron_masses_by_direction_mₑ": {"in the ab plane": 1.7, "along c": 2.6}, "electron_density_of_states_mass_mₑ": 2.7, "effective_density_of_conduction_states_at_300_K_per_cm3": 1.1e+20, "conduction_bottom_at": "Γ", "distance_to_the_next_conduction_band_eV": 0.9, "hole_mass_mₑ": 5.3, "hole_masses_by_direction_mₑ": {"in the ab plane": 5.8, "along c": 4.6}, "hole_density_of_states_mass_mₑ": 23, "effective_density_of_valence_states_at_300_K_per_cm3": 2.7e+21, "valence_top_at": "M", "distance_to_the_next_valence_band_eV": 0.0}, "ground_state": {"method": "r²SCAN", "program": "dft", "energy_above_hull_meV_per_atom": 34, "magnetic_order": "none"}, "notes_on_the_results": {"notes": ["Two bands meet at the valence top, to within 5 meV.", "HSE06 puts the valence top near k = (0.25, 0.16, 0.5), so the holes' masses may differ from these.", "With spin–orbit coupling the valence top is at R, so the holes' masses may differ from these."]}, "run_times": {"this_property": ["r²SCAN single point with band energies, 2 runs (12 atoms, 64 k-points): 6 s (bands at 2 k-points) and 16 s (bands at 45 k-points) on 4 vCPUs (Intel Xeon).", "r²SCAN single point with band energies, 4 runs (12 atoms, 64 k-points): from 9 s (bands at 237 k-points) to 20 s (bands at 245 k-points) on 16 vCPUs (Intel Xeon), summing to 53 s.", "BoltzTraP2, band interpolation and Boltzmann transport (12 atoms, 5 bands, 487 irreducible k-points): 5 s on 4 vCPUs (AMD EPYC).", "Together these used 16 vCPU-minutes."]}}